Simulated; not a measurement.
{"conductor": "Cu (fcc)", "grain_boundary": "asymmetric 52.2° boundary (3 -4 0)/(2 -11 10) (Σ75)", "guest": "F", "series": ["One F atom in each repeat of the asymmetric 52.2° boundary (3 -4 0)/(2 -11 10) (Σ75) of Cu (fcc)"], "method_of_the_energies": "Plane-wave PAW DFT in our DFT code, at 0 K, without vibrations or spin–orbit coupling. The periodic cell has 251 atoms, and two boundaries about 15 Å apart, which an inversion makes alike. r²SCAN relaxed its atoms (to 0.015 eV/Å, on a coarser mesh, and without the program's test for saddles) and its third vector. The energies are single points on a mesh of 20 k-points in the whole zone, in a single layer along the normal, with a Gaussian smearing of 0.15 eV extrapolated to none, and with the search for lower electronic states on. Those in PBEsol and RPBE are on r²SCAN's structures, scaled evenly to each method's own bulk volume. The plane waves fade out smoothly around 570 eV in r²SCAN, 510 eV in PBEsol and 510 eV in RPBE. The segregation energy is the cost of moving the guest to the boundary from the perfect crystal, so a negative one favours the boundary. In the perfect crystal the guest has the lowest of 3 forms that r²SCAN relaxed, in holes that a learned potential proposed or in an atom's place. That cell is fixed, and has 144 sites and 78 k-points. Any of the host's atoms that are gained or lost count at the bulk's energy. The clean boundary has the same cutoffs and k-points.", "method_of_the_resistance": "Landauer transmission at zero bias between two semi-infinite perfect crystals, from plane-wave PAW DFT in our DFT code, in r²SCAN, PBEsol and LAK (the meta-GGA of Lebeda, Aschebrock and Kümmel), all on one structure. The junction's potential comes from a slab of 379 atoms, with about 15 Å or more of each crystal, k-points that span 38 Å or more, a Gaussian smearing of 0.1 eV and no search for lower electronic states. Each crystal's potential comes from a bulk run of its own. The plane waves fade out smoothly around 570 eV in r²SCAN, 510 eV in PBEsol and 570 eV in LAK. The conductance per area, G, is averaged over the electrons' energies at 300 K, with the atoms at rest, and is summed over 62 inequivalent k-points in r²SCAN, on a fixed mesh of 12×10. With G₁ and G₂ the perfect crystals' ballistic conductances, the specific resistance is 1/G − (1/G₁ + 1/G₂)/2, a formula that takes the arriving electrons' directions to be randomised. 1 fΩ m² is 10⁻¹⁵ Ω m². The junction is one boundary of the periodic cell, cut midway to the next on each side, and not relaxed again. The program's second, refined self-consistent run was left out.", "structure_found_by": "The clean boundary is the lowest that r²SCAN relaxed after a search on learned potentials. The learned potential PET-MAD relaxed one F atom in each of 176 of the boundary's holes, which gave 62 unlike sites that lie within 4 Å of its plane and beside a disturbed atom. This series takes that potential's three lowest, and others spread evenly over its ranks. This one was number 1 from the lowest, and r²SCAN relaxed it, with no annealing. The guests repeat with the cell.", "tests": "For three lone O and C atoms at such boundaries in Ru and Cu, finer meshes at the boundary changed the segregation energy by at most 0.025 eV (2.5%). A finer sum over k-points, with 15 Å of each crystal in place of 11, changed the added resistance by at most 3% of itself. Thicker grains weren't tested with a guest. Without one, grains about 1.7 times as thick changed the resistance by 7% in MoSi2, by 4% in Cu and by under 2% in seven other conductors. On 15 ordered grain boundaries in 11 conductors, 25 Å of each crystal in the slab changed the resistance by at most 0.5%. As a second code, SIESTA with TBtrans repeated 21 of our smaller general boundaries and faults in PBEsol, on the same structures and by the same formula. Of those, 9 had guests, and all were drawn at random. Our DFT code's whole resistance differed from SIESTA's by a median 0.9%, and by at most 19%.", "lab_check": "We found no usable measurement of what a known amount of an impurity adds to a boundary's resistance. On elemental metals' clean boundaries this method missed its lab check, as in earlier studies, since real polycrystals resisted up to several times as much. These energies haven't been compared with measurements.", "geometry": {"chosen": "At random, from the boundaries with unlike planes on the two sides that fit a small periodic cell, are turned by over 15° and lie over 10° from a symmetric one, leaving out those near Σ3 to Σ11. It stands for a general boundary, but isn't a draw from a real film's.", "lower grain": {"plane": "(3 -4 0)", "along_x": "[4 3 1]"}, "upper grain": {"plane": "(2 -11 10)", "along_x": "[5 0 -1]"}, "disorientation_deg": 52.2, "that_smallest_equivalent_rotation's_axis_from_the_boundary's_normal_deg": 90, "sigma": 75, "largest_strain_of_either_grain_in_the_plane_percent": 0.0, "r²SCAN_lattice_constants_A": [3.576, 3.576, 3.576]}, "guests_per_nm2": 1.04, "segregation_energy_eV": {"r²SCAN": -1.32, "PBEsol": -1.27, "RPBE": -1.1}, "resistance": {"r²SCAN": {"specific_resistance_fOhm_m2": 0.264, "conductance_per_fOhm_m2": 0.8931, "perfect_crystal's_ballistic_conductance_per_fOhm_m2": 1.17, "percent_of_channels_reflected": 23.5, "percent_that_must_reflect_for_want_of_a_channel_at_the_same_wavevector_of_this_cell": 3.0, "change_in_the_resistance_on_every_other_k_point_percent": 0.2}, "PBEsol": {"specific_resistance_fOhm_m2": 0.261, "conductance_per_fOhm_m2": 0.8957, "perfect_crystal's_ballistic_conductance_per_fOhm_m2": 1.17, "percent_of_channels_reflected": 23.4, "percent_that_must_reflect_for_want_of_a_channel_at_the_same_wavevector_of_this_cell": 3.0, "change_in_the_resistance_on_every_other_k_point_percent": 0.1}, "LAK": {"specific_resistance_fOhm_m2": 0.27, "conductance_per_fOhm_m2": 0.887, "perfect_crystal's_ballistic_conductance_per_fOhm_m2": 1.17, "percent_of_channels_reflected": 23.9, "percent_that_must_reflect_for_want_of_a_channel_at_the_same_wavevector_of_this_cell": 3.0, "change_in_the_resistance_on_every_other_k_point_percent": -0.1}}, "its_range_across_methods_as_percent_of_their_mean": 3.4, "resistivity_that_one_such_boundary_across_a_line_every_10_nm_would_add_uOhm_cm": {"r²SCAN": 2.64, "PBEsol": 2.61, "LAK": 2.7}, "the_clean_boundary": {"r²SCAN_energy_J_m2": 0.93, "specific_resistance_fOhm_m2": {"r²SCAN": 0.196, "PBEsol": 0.195, "LAK": 0.202}}, "added_resistance": {"fOhm_m2": {"r²SCAN": 0.068, "PBEsol": 0.066, "LAK": 0.068}, "as_percent_of_the_clean": {"r²SCAN": 34.6, "PBEsol": 33.7, "LAK": 33.8}, "agreement": "Every method has the resistance rise.", "fOhm_m2_on_every_other_k_point": {"r²SCAN": 0.065, "PBEsol": 0.064, "LAK": 0.066}}, "the_boundary": {"about": "In r²SCAN, against the perfect crystal with as many atoms. An atom is disturbed if its dozen or so nearest neighbours lie, as a root mean square, over 0.25 Å from their places on either side. Those counts, the distances and the holes are of the host's atoms alone. A guest's neighbours reach to 1.25 times its shortest bond to another element, allowing for the atoms' sizes.", "guests": [{"height_over_the_boundary's_plane_A": 0.3, "neighbours_A": [["Cu", 2.06], ["Cu", 2.13], ["Cu", 2.14], ["Cu", 2.25]], "Voronoi_volume_A3": 11.9, "Bader_charge_e": -0.77}], "the_guest_in_the_bulk": {"sort": "in an atom's place", "neighbours_A": [["Cu", 2.24], ["Cu", 2.27], ["Cu", 2.28], ["Cu", 2.55], ["Cu", 2.57], ["Cu", 2.58], ["Cu", 2.6], ["Cu", 2.61], ["Cu", 2.62]], "Voronoi_volume_A3": 11.7, "Bader_charge_e": -0.76}, "farthest_that_a_host_atom_moved_A": 1.0, "with_the_guests": {"repeat's_area_A2": 95.9, "excess_volume_A3_per_A2": 0.32, "disturbed_atoms_per_nm2": 37.5, "thickness_of_their_layer_A": 5.5, "change_in_pairs_within_3.05_A_per_nm2": {"Cu–Cu": -15.6}, "shortest_distances_A": {"Cu–Cu": {"here": 2.3, "in_the_bulk": 2.53}}, "roomiest_hole's_distance_to_its_atoms_A": {"here": 2.14, "in_the_bulk": 1.79}}, "clean": {"repeat's_area_A2": 95.9, "excess_volume_A3_per_A2": 0.21, "disturbed_atoms_per_nm2": 38.6, "thickness_of_their_layer_A": 5.9, "change_in_pairs_within_3.05_A_per_nm2": {"Cu–Cu": -10.4}, "shortest_distances_A": {"Cu–Cu": {"here": 2.29, "in_the_bulk": 2.53}}, "roomiest_hole's_distance_to_its_atoms_A": {"here": 2.0, "in_the_bulk": 1.79}}}, "structure": {"repeat_in_the_plane_A": [[9.1162, 0.0, 0.0], [2.1037, 10.5187, 0.0]], "lower_crystal": {"fills_the_heights_below_A": -0.179, "vectors_A": [[0.7012, 3.5062, 0.0], [-8.415, 3.5062, 0.0], [-2.4544, 0.4909, 0.3576]], "atoms_A": [["Cu", 0.0, 0.0, 0.0]]}, "atoms_between_A": [["Cu", 0.696, 3.503, -0.011], ["Cu", 0.0, 0.0, 0.0], ["Cu", 1.408, 7.016, 0.011], ["Cu", 8.066, 7.504, 0.351], ["Cu", 6.657, 0.492, 0.357], ["Cu", 7.362, 3.997, 0.363], ["Cu", 5.612, 7.995, 0.714], ["Cu", 4.202, 0.978, 0.717], ["Cu", 4.908, 4.49, 0.717], ["Cu", 2.453, 4.986, 1.058], ["Cu", 1.749, 1.464, 1.072], ["Cu", 3.157, 8.485, 1.076], ["Cu", 8.404, 1.958, 1.424], ["Cu", 9.812, 8.976, 1.431], ["Cu", 9.121, 5.479, 1.436], ["Cu", 6.665, 5.967, 1.783], ["Cu", 5.955, 2.456, 1.783], ["Cu", 7.355, 9.459, 1.783], ["Cu", 4.207, 6.459, 2.133], ["Cu", 3.502, 2.947, 2.15], ["Cu", 4.901, 9.943, 2.16], ["Cu", 1.045, 3.438, 2.463], ["Cu", 2.442, 10.434, 2.493], ["Cu", 1.755, 6.959, 2.518], ["Cu", 7.722, 3.945, 2.857], ["Cu", 8.415, 7.437, 2.86], ["Cu", 6.992, 0.406, 2.87], ["Cu", 4.54, 0.9, 3.204], ["Cu", 5.263, 4.438, 3.215], ["Cu", 5.949, 7.917, 3.224], ["Cu", 2.797, 4.93, 3.535], ["Cu", 2.101, 1.381, 3.568], ["Cu", 3.497, 8.405, 3.601], ["Cu", 8.736, 1.878, 3.896], ["Cu", 10.148, 8.901, 3.944], ["Cu", 9.484, 5.435, 3.953], ["Cu", 6.31, 2.403, 4.25], ["Cu", 7.68, 9.365, 4.283], ["Cu", 7.024, 5.92, 4.29], ["Cu", 4.533, 6.391, 4.639], ["Cu", 3.875, 2.894, 4.652], ["Cu", 5.236, 9.841, 4.701], ["Cu", 1.374, 3.36, 4.887], ["Cu", 2.782, 10.357, 4.968], ["Cu", 2.1, 6.902, 5.083], ["Cu", 8.096, 3.907, 5.352], ["Cu", 8.76, 7.374, 5.395], ["Cu", 7.31, 0.308, 5.411], ["Cu", 4.876, 0.846, 5.636], ["Cu", 5.657, 4.414, 5.724], ["Cu", 6.225, 7.803, 5.778], ["Cu", 3.088, 4.816, 5.969], ["Cu", 2.505, 1.315, 6.043], ["Cu", 3.82, 8.33, 6.207], ["Cu", 9.073, 1.791, 6.335], ["Cu", 10.473, 8.873, 6.463], ["Cu", 9.827, 5.397, 6.548], ["Cu", 6.672, 2.345, 6.66], ["Cu", 7.911, 9.264, 6.751], ["Cu", 7.369, 5.871, 6.83], ["Cu", 4.67, 6.207, 7.136], ["Cu", 4.356, 3.022, 7.238], ["Cu", 1.637, 3.196, 7.239], ["Cu", 5.548, 9.79, 7.349], ["Cu", 3.15, 10.35, 7.373], ["Cu", 2.339, 6.982, 7.758], ["Cu", 8.343, 3.741, 7.841], ["Cu", 8.932, 7.383, 7.947], ["Cu", 5.304, 0.742, 7.947], ["Cu", 7.878, 0.576, 8.061], ["Cu", 6.215, 7.603, 8.314], ["Cu", 2.917, 4.719, 8.398], ["Cu", 2.99, 1.523, 8.531], ["Cu", 6.109, 4.844, 8.601], ["F", 9.407, 9.22, 8.91], ["Cu", 6.532, 2.486, 9.042], ["Cu", 3.87, 8.616, 9.071], ["Cu", 9.761, 5.409, 9.082], ["Cu", 0.984, 2.974, 9.48], ["Cu", 1.145, 0.517, 9.581], ["Cu", 4.258, 6.226, 9.594], ["Cu", 7.317, 9.222, 9.749], ["Cu", 4.412, 3.507, 9.834], ["Cu", 7.657, 6.52, 9.951], ["Cu", 4.817, 1.111, 10.168], ["Cu", 7.968, 4.074, 10.281], ["Cu", 2.034, 7.067, 10.351], ["Cu", 10.754, 9.537, 10.437], ["Cu", 8.28, 1.582, 10.453], ["Cu", 2.383, 4.609, 10.78], ["Cu", 5.165, 10.112, 10.788], ["Cu", 5.643, 7.691, 10.877], ["Cu", 2.685, 2.08, 10.977], ["Cu", 5.868, 5.118, 11.145], ["Cu", 8.993, 8.091, 11.422], ["Cu", 6.221, 2.655, 11.462], ["Cu", 6.593, 0.127, 11.465], ["Cu", 9.387, 5.641, 11.593], ["Cu", 3.454, 8.626, 11.786], ["Cu", 9.707, 3.149, 11.899], ["Cu", 0.928, 0.619, 11.966], ["Cu", 3.804, 6.173, 12.059], ["Cu", 4.103, 3.667, 12.341], ["Cu", 6.935, 9.202, 12.353], ["Cu", 7.272, 6.664, 12.509], ["Cu", 4.45, 1.17, 12.513], ["Cu", 7.62, 4.197, 12.789], ["Cu", 10.431, 9.656, 12.897], ["Cu", 1.685, 7.189, 12.933], ["Cu", 7.969, 1.68, 12.95], ["Cu", 2.009, 4.704, 13.246], ["Cu", 4.813, 10.195, 13.367], ["Cu", 5.187, 7.714, 13.419], ["Cu", 2.337, 2.199, 13.439], ["Cu", 5.518, 5.212, 13.678], ["Cu", 5.863, 2.723, 13.914], ["Cu", 8.671, 8.218, 13.919], ["Cu", 6.227, 0.21, 13.931], ["Cu", 9.032, 5.733, 14.126], ["Cu", 3.087, 8.733, 14.375], ["Cu", 9.359, 3.239, 14.379], ["Cu", 0.605, 0.724, 14.435], ["Cu", 3.421, 6.245, 14.567], ["Cu", 3.749, 3.749, 14.847], ["Cu", 6.567, 9.26, 14.874], ["Cu", 4.098, 1.254, 14.942], ["Cu", 6.924, 6.756, 15.023]], "upper_crystal": {"fills_the_heights_above_A": 15.158, "vectors_A": [[9.1162, 0.0, 0.0], [2.1037, 10.5187, 0.0], [0.3506, -2.5011, 0.1192]], "atoms_A": [["Cu", 6.919, 6.763, 15.099]]}}, "run_times": ["relaxations of the guest in the boundary's holes, on the learned potential PET-MAD (251 atoms): 1,306 s on 32 vCPUs (AMD EPYC).", "r²SCAN relaxation of the boundary with its guest, in our DFT code (251 atoms): 269 s on 16 vCPUs (AMD EPYC).", "r²SCAN single points of the grains' perfect crystals, in our DFT code, 2 runs (1 atoms): 9 to 13 s each on one H200.", "r²SCAN relaxation of the clean boundary, in our DFT code (249 atoms): 10 s on one H200.", "relaxations of the guest in the perfect crystal's holes, on the learned potential PET-MAD (145 atoms): 173 s on 32 vCPUs (AMD EPYC).", "r²SCAN relaxation of the guest in the perfect crystal, in our DFT code, 3 runs (144 to 145 atoms): 14 to 16 s each on one H200.", "r²SCAN single point of the perfect supercell, in our DFT code, 2 runs (144 atoms): 8 to 85 s each on one H200.", "r²SCAN single point of the guest in the perfect crystal, in our DFT code (144 atoms): 121 s on one H200.", "PBEsol relaxation of the bulk, in our DFT code (1 atoms): 6 s on 16 vCPUs (AMD EPYC).", "PBEsol single point of the guest in the perfect crystal, in our DFT code (144 atoms): 52 s on one H200.", "PBEsol single point of the perfect supercell, in our DFT code (144 atoms): 35 s on one H200.", "RPBE relaxation of the bulk, in our DFT code (1 atoms): 6 s on 16 vCPUs (AMD EPYC).", "RPBE single point of the guest in the perfect crystal, in our DFT code (144 atoms): 65 s on one H200.", "RPBE single point of the perfect supercell, in our DFT code (144 atoms): 41 s on one H200.", "r²SCAN single point of the bicrystal with its guests, in our DFT code (251 atoms): 98 s on one H100.", "PBEsol single point of the bicrystal with its guests, in our DFT code (251 atoms): 44 s on one H100.", "PBEsol single points of the grains' perfect crystals, in our DFT code (1 atoms): 14 s on one H200.", "RPBE single point of the bicrystal with its guests, in our DFT code (251 atoms): 48 s on one H100.", "RPBE single points of the grains' perfect crystals, in our DFT code (1 atoms): 12 s on one H200.", "r²SCAN single point of the bicrystal, in our DFT code (249 atoms): 96 s on one H200.", "PBEsol single point of the bicrystal, in our DFT code (249 atoms): 43 s on one H200.", "RPBE single point of the bicrystal, in our DFT code (249 atoms): 45 s on one H200.", "r²SCAN transmission in our DFT code (379 atoms): 321 s on one H100.", "PBEsol transmission in our DFT code (379 atoms): 242 s on one H100.", "LAK transmission in our DFT code (379 atoms): 293 s on one H100.", "r²SCAN transmission in our DFT code (378 atoms): 254 s on one H200.", "PBEsol transmission in our DFT code (378 atoms): 226 s on one H200.", "LAK transmission in our DFT code (378 atoms): 264 s on one H200.", "r²SCAN relaxation of the boundary with its guests taken out again, in our DFT code (249 atoms): 26 s on one H100."]}